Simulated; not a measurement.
{"formula": "Y2Mo3O12", "space_group": "Pbcn", "property": "spin–orbit splittings at the band edges", "method": {"name": "r²SCAN with spin–orbit coupling", "program": "dft", "known_error": "In our tests on 11 semiconductors with no atom heavier than tellurium, r²SCAN's split-off energies were typically 5% under the measured ones (in Carrier and Wei, arXiv:cond-mat/0403409), while its gaps are usually too narrow, and its spin splittings have had only one test against measurement (Sakano et al., arXiv:1205.3005)."}, "notes": ["The bands, and so the gap, were made self-consistent with spin–orbit coupling, with no atom moved.", "The crystal has an inversion, which with time reversal keeps every level twofold, so no band's spins are split.", "Coordinates of k are in the reciprocal axes of the conventional cell.", "The remaining notes are on the crystal's structure and ground state.", "A real form can lie above another if it is made at high pressure or temperature. DFT can also misrank two forms, as r²SCAN puts rutile above anatase, and hcp Co above bcc.", "In a wide-gap oxide of Ti, V, Nb, Ta, Mo or W, the gap in r²SCAN is typically 0 to 15% below the measured edge of absorption, by our tests."], "caution": "The crystal's structure or ground state is in some doubt; see the notes after the results.", "values": {"r²SCAN_gap_without_the_coupling_eV": 4.42, "r²SCAN_gap_with_the_coupling_eV": 4.41, "valence_top_at": "Γ", "conduction_bottom_at": "zone-boundary point k = (0, 0.5, 0)", "valence_spin_splitting_meV": 0, "valence_spin_splitting_coefficient_α_eV_Å": 0, "conduction_spin_splitting_meV": 0, "conduction_spin_splitting_coefficient_α_eV_Å": 0}, "measured": ["Measured on Y2Mo3O12 (phase not stated): optical gap 4.1 eV (undoped, sol-gel sample, absorbs water, optical absorption)."], "structure": {"cell": {"a": 13.981, "b": 10.019, "c": 10.128}, "sites": [["Y", "8d", 0.118, 0.2492, 0.0327], ["Mo", "4c", 0, 0.974, 0.25], ["Mo", "8d", 0.1434, 0.3924, 0.3838], ["O", "8d", 0.0329, 0.3214, 0.4286], ["O", "8d", 0.0606, 0.1273, 0.865], ["O", "8d", 0.0835, 0.0762, 0.1675], ["O", "8d", 0.1395, 0.4338, 0.9111], ["O", "8d", 0.1645, 0.361, 0.215], ["O", "8d", 0.2353, 0.3212, 0.4802]], "relaxed_in": "r²SCAN", "starting_structure": "a calculated one from the Materials Project"}, "ground_state": {"method": "r²SCAN", "program": "dft", "energy_above_hull_meV_per_atom": 8, "magnetic_order": "none"}, "notes_on_the_results": {"notes": ["Without the coupling, neither edge is a threefold level that lies clear of the other bands, so no split-off energy is given.", "The remaining notes are on the crystal's structure and ground state.", "The crystal lies 8 meV per atom above another structure of this formula, one built by analogy with a form of Sm₂Mo₃O₁₂, in space group C2/c."]}, "run_times": {"this_property": ["r²SCAN+SOC single point with band energies (68 atoms, 8 k-points, with a search for the band edges over many further k-points): 86 s on 16 vCPUs (AMD EPYC)."]}}